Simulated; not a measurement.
{"formula": "SrAu2Al", "space_group": "Pnma", "property": "surface energy and work function", "of": {"face": "(0 0 1)", "termination": "Au, with Al at 0.36 Å beneath it as cut"}, "method": {"name": "r²SCAN on a slab", "program": "dft", "known_error": "In our r²SCAN tests, work functions were 0.2 eV too low on average and up to 0.7 (37 faces of 16 crystals), and five elements' mean surface energies within 21% of measurement; compounds' are untested."}, "notes": ["The surface stress is rough: in our test on one face of a metal, it went from 0.8 to 1.9 N/m with the mesh and the thickness.", "The cut breaks 17.6 Sr–Au (3.34 to 3.56 Å), 5.9 Au–Al (2.56 Å) and 5.9 Sr–Al (3.52 Å) bonds per nm², for the two new faces together.", "The slab is bare and stoichiometric. A learned potential (PET-OMat) chose its cut and starting positions, from which r²SCAN relaxed it. A reconstruction may have been missed, and no other thickness was tried.", "The values leave out spin–orbit coupling."], "caution": "The crystal's structure or ground state is in some doubt; see the notes after the results.", "values": {"surface_energy_J_per_m2": 0.82, "work_function_eV": 3.44, "tensile_surface_stress_averaged_over_directions_N_per_m": 0.5, "outer_atoms_move_out_from_slab_middle_A": {"Au": -0.1}}, "structure": {"cell": {"a": 7.587, "b": 4.506, "c": 10.782}, "sites": [["Sr", "4c", 0.1497, 0.25, 0.1332], ["Au", "4c", 0.1457, 0.25, 0.8029], ["Au", "4c", 0.2016, 0.25, 0.4306], ["Al", "4c", 0.4696, 0.25, 0.8972]], "relaxed_in": "r²SCAN", "starting_structure": "a guess, made by putting other elements into another crystal's structure, and relaxing or resizing it with learned potentials", "slab": {"atoms": 16, "thickness_A": 10.8, "surface_cell": {"a": 4.51, "b": 7.59, "gamma": 90.0}}}, "ground_state": {"method": "r²SCAN", "program": "dft", "energy_above_hull_meV_per_atom": 0, "magnetic_order": "none"}, "notes_on_the_results": {"notes": ["The remaining notes are on the crystal's structure and ground state.", "Learned potentials relaxed some other structures of this formula and put them higher, and DFT didn't calculate them, so one may still be lower."]}, "run_times": {"this_property": ["The learned potential PET-OMat, first guess at the structure, which DFT may not use (16 atoms): 11 s on 4 vCPUs (AMD EPYC).", "The learned potential PET-OMat, screening and relaxations of candidate slabs, 4 runs (at most 112 atoms): from 30 s (1 face) to 4.0 min (15 faces) on 16 vCPUs (AMD EPYC), summing to 6.4 min.", "r²SCAN relaxation in a fixed cell, 4 runs (cell with vacuum): from 24 s (32 atoms, 24 k-points, 4 steps) to 42 s (32 atoms, 32 k-points, 4 steps) on 16 vCPUs, summing to 2.1 min.", "r²SCAN single point, 7 runs: from 31 s to 2.2 min (both of those: 32 atoms, 60 k-points, cell with vacuum) on 16 vCPUs, summing to 7.5 min.", "Together these used 4.3 vCPU-hours.", "These runs were for 4 cuts of its faces together."]}}